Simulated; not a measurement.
{"property": "XPS core-level shifts at a defect", "host": "wurtzite AlN", "formula": "AlN", "space_group": "P6_3mc", "defect": "Ca on a site of Al next to a vacancy of N", "symbol": "Ca_Al–v_N(0)", "charge": 0, "series": ["Core-level shifts of Ca in wurtzite AlN", "Core-level shifts of the host's atoms around a guest on a site of Al next to a vacancy of N in wurtzite AlN"], "method": "Every value is calculated by DFT, and not measured, in the plane-wave PAW program VASP 6.6.1. The cell has 160 sites, on a lattice from r²SCAN in our DFT code, with one mean-value k-point, a cutoff of 410 eV and the PAW files Al_GW, Ca_sv and N. The start is the lowest state of this charge in an earlier search of many sites, shapes and spins, in r²SCAN and HSE06. Its relaxation is in the meta-GGA r²SCAN, as a closed shell. That state's bonds, charges and core levels are used to choose at most three atoms, within 5.5 Å of the defect. On that structure, r²SCAN, the screened hybrid HSE06 and the GGA PBEsol give each one's binding energy as the difference of two total energies (ΔSCF), without and with a whole core hole. Its electron leaves the cell, the valence electrons relax, and the atoms and the other core electrons are held. The hole has no spin, and there is no spin–orbit coupling. Such an energy holds a constant of the PAW file, so only its shift is given, from a reference in the same supercell. Our own code aligns each cell with the perfect one by its far atoms' core levels, and takes out the potential of a charged defect's images, as Kumagai and Oba's point charges (Phys. Rev. B 89, 195205) in the crystal's calculated static permittivity. Bader charges are from critic2, with the smooth valence density summed in the whole density's basins, so they can differ from all-electron ones. The warm-ups start from neutral atoms' density, which in a charged cell draws a harmless warning from VASP's mixer (BRMIX).", "definitions": "A positive shift is to a higher binding energy. It's that between two peaks of one sample, with one Fermi level, in the limit of few defects. A defect that moves the Fermi level also moves all the peaks together, which isn't counted. A charged defect's own potential is counted, with no screening by free carriers or by a nearby defect of the other sign. The initial-state part is from the Kohn–Sham core level in the ground state, and the screening part is the rest, which is negative where the electrons screen the hole better than at the reference. The final state is the one that an SCF with a closed shell reached, and there are no satellites, widths or intensities. Few atoms lie beside a dilute defect, so a shift doesn't show that its peak could be seen. A small v is a vacancy.", "lab_check": "This method missed its lab check, whose mark was a mean miss of 25%. On 36 shifts of a host's atom with one or two known bonds changed, r²SCAN's mean miss was 0.63 eV, or 56% of the measured shifts' mean size (59% in HSE06 and 52% in PBEsol). Of the 34 that were measured at 0.3 eV or more, it gave 33 the right sign and 1 almost no shift, but it gave the smaller shift of Si–H in silicon the wrong sign. All are lines of O, C, Si, Ge or As, so no metal's line was checked, and none was measured at a lone defect in a bulk crystal. They are of the same bond at a surface, at an interface or in a film, where its strain, screening and charge differ. Our shift was too large in 13 of the 14 where our defect was charged (mostly O–H), and too small in 15 of the 22 where it was neutral. On 6 shifts between two forms of a guest, mostly in heavily doped or implanted samples, r²SCAN's mean miss was 2.55 eV (89%), with every sign right. Most of that miss is from two shifts in SiO₂ between forms of opposite charge, which it made about 2.5 times too large.", "known_error": "In our tests in r²SCAN, a cell about twice as large moved 35 shifts at 16 charged defects by a mean 0.02 eV (1.5% of their mean size) and at most 0.08, and 12 shifts at 6 neutral ones by a mean 0.04 eV (6%) and at most 0.15, at a deep defect in silicon. A cutoff of 600 eV with harder PAW files for the light elements moved 20 shifts by a mean 0.01 eV (0.7%). Like atoms' core levels in the perfect cells differ by up to 0.04 eV, and mostly by under 0.01, so a shift of under 0.1 eV means little. Searching 61 defects again, with three times the random moves, found a lower state at 7 of their 183 stable charges (4%).", "notes": ["Any electrons in the empty site are counted in its neighbours' Bader charges, and can be shared out unevenly among like atoms, so only their sum is reliable.", "In our tests on a few gas molecules, the frozen core of this PAW file for Al put two Al 2p shifts a mean 0.15 eV (12%) off all-electron ΔSCF's in PySCF."], "lines": [{"line": "Ca 2p", "atom": "Ca1", "which": "the defect's own Ca", "neighbours_in_r²SCAN": "4 N at 2.20 to 2.89 Å", "Bader_charge_in_r²SCAN_e": 1.36, "against": "the line of Ca_Al(-1) in the same crystal", "shift_eV": {"r²SCAN": 1.01, "HSE06": 1.03, "PBEsol": 0.97}, "agreement_between_methods": "The three methods agree on the sign. They span 0.06 eV, or 6% of their mean size.", "parts_in_r²SCAN_eV": {"initial_state": 1.25, "screening": -0.24}, "alignment_and_images_included_in_r²SCAN_eV": 0.37, "reference_sites_in_r²SCAN": [{"neighbours": "4 N at 2.19 to 2.25 Å", "Bader_charge_e": 1.39}]}, {"line": "N 1s", "atom": "N6", "which": "the N whose bonds the defect changes most, or one of several such, which is on or near a site of its own, 2.2 Å from the nearest part of the defect", "neighbours_in_r²SCAN": "3 Al at 1.83 to 1.84 Å and 1 Ca at 2.20 Å", "Bader_charge_in_r²SCAN_e": -2.3, "against": "the line of N in the perfect crystal", "shift_eV": {"r²SCAN": -1.02, "HSE06": -1.03, "PBEsol": -0.95}, "agreement_between_methods": "The three methods agree on the sign. They span 0.08 eV, or 8% of their mean size.", "parts_in_r²SCAN_eV": {"initial_state": -0.96, "screening": -0.06}, "alignment_and_images_included_in_r²SCAN_eV": -0.01, "reference_sites_in_r²SCAN": [{"neighbours": "4 Al at 1.89 to 1.90 Å", "Bader_charge_e": -2.4}]}, {"line": "Al 2p", "atom": "Al2", "which": "the Al whose bonds the defect changes most, or one of several such, which is on or near a site of its own, 1.9 Å from the nearest part of the defect", "neighbours_in_r²SCAN": "3 N at 1.85 to 1.90 Å", "Bader_charge_in_r²SCAN_e": 1.79, "against": "the line of Al in the perfect crystal", "shift_eV": {"r²SCAN": 0.08, "HSE06": 0.17, "PBEsol": 0.13}, "agreement_between_methods": "The three methods don't settle the sign, as at least one is within 0.1 eV of zero. They span 0.09 eV, or 71% of their mean size.", "parts_in_r²SCAN_eV": {"initial_state": 0.54, "screening": -0.46}, "alignment_and_images_included_in_r²SCAN_eV": -0.01, "reference_sites_in_r²SCAN": [{"neighbours": "4 N at 1.89 to 1.90 Å", "Bader_charge_e": 2.4}]}], "structure_in_r²SCAN": {"shape": "One Ca lies on a 4-fold site of Al, with 4 N at 2.20 to 2.89 Å. A 4-fold site of N is empty, 1.72 Å from the Ca.", "largest_force_eV_per_Å": 0.02, "triplet_above_the_closed_shell_at_this_structure_and_k_point_eV": 2.74, "nearest_and_most_shifted_atoms": {"columns": "atom, x, y and z (Å from the defect's middle), Bader charge (e), and initial-state shift (eV; Al 2p, Ca 2p and N 1s) from its own site in the perfect crystal, or for one of the defect's own atoms from its reference", "rows": ["Ca1 -0.713 0.414 0.244 +1.36 +1.25", "Al2 2.334 0.449 0.328 +1.79 +0.54", "Al3 0.780 -2.257 0.323 +1.82 +0.56", "Al4 0.778 -0.454 -2.240 +2.00 +0.60", "N5 -2.609 -0.538 -0.323 -2.30 -0.94", "N6 -0.845 2.533 -0.323 -2.30 -0.96", "N7 -0.836 0.480 2.485 -2.32 -0.74", "N8 -0.819 0.473 -2.644 -2.39 +0.57", "N9 0.721 -2.191 2.217 -2.40 +0.31", "N10 2.254 0.468 2.222 -2.40 +0.30", "N11 2.238 2.247 -0.248 -2.40 +0.34", "N12 -0.826 -3.069 -0.251 -2.40 +0.33", "Al13 -0.842 2.344 -2.150 +2.40 -0.18", "Al14 -2.446 -0.445 -2.151 +2.40 -0.18", "N15 2.297 0.481 -2.749 -2.40 +0.27", "N16 0.730 -2.239 -2.748 -2.40 +0.28"]}, "references": {"Ca_Al(-1)": "One Ca lies on a 4-fold site of Al, with 4 N at 2.19 to 2.25 Å."}, "primitive_cell_Å": ["3.1071 0.0000 0.0000", "-1.5536 2.6908 0.0000", "0.0000 0.0000 4.9789"], "supercell_matrix": [[-4, 0, 0], [1, -2, 2], [2, 5, 0]], "nearest_image_Å": 12.4}, "run_times": ["r²SCAN relaxation in VASP, with core levels and a triplet's single point, 2 runs (159 to 160 atoms): 696 to 981 s each on 16 vCPUs (AMD EPYC).", "r²SCAN relaxation of the perfect cell in VASP, with core levels (160 atoms): 205 s on 16 vCPUs (AMD EPYC).", "r²SCAN single point in VASP, and its Bader charges in critic2, 3 runs (159 to 160 atoms): 173 to 421 s each on 16 vCPUs (AMD EPYC).", "r²SCAN single points without a core hole and with each, in VASP, from a semilocal warm-up, 4 runs (159 to 160 atoms): 252 to 796 s each on 16 vCPUs (AMD EPYC).", "HSE06 single point without a core hole, in VASP, from a semilocal warm-up, 3 runs (159 to 160 atoms): 439 to 627 s each on 16 vCPUs (AMD EPYC, Intel Xeon).", "HSE06 single point with a core hole, in VASP, from a semilocal warm-up, 6 runs (159 to 160 atoms): 383 to 755 s each on 16 vCPUs (AMD EPYC, Intel Xeon).", "PBEsol single points without a core hole and with each, in VASP, from a semilocal warm-up, 4 runs (159 to 160 atoms): 89 to 284 s each on 16 vCPUs (AMD EPYC, Intel Xeon).", "PBEsol single point without a core hole, in VASP, from a semilocal warm-up (160 atoms): 59 s on 16 vCPUs (Intel Xeon)."]}